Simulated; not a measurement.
{"series": "Guests making the same hops into vacancies of amorphous ZrB₂, in which only the guest changes", "guest": "Sb", "host": "amorphous ZrB₂", "what": "One Sb atom on a site of Zr, hopping into a vacancy of that site's element beside it. A real glass needn't diffuse by vacancies, which can close up, above all when it's warm.", "method": "Plane-wave PAW DFT in our DFT code, in neutral cells at the host's own lattice, with a Gaussian smearing of 0.1 eV and no vibrational terms. r²SCAN relaxed the atoms to about 0.025 eV/Å, and ran climbing-image elastic bands to 0.06, at the one k-point (¼, ¼, ¼) and without the program's default test that a top has only one unstable direction. Its energies are single points with a search for lower electronic states, on a shifted 2×2×2 mesh, with a smooth cutoff centred on 510 eV, and are extrapolated to no smearing. PBEsol and RPBE have the same structures, scaled to the host's volume in that functional, with no relaxation or search of their own, so a very low barrier can come out negative. They start from r²SCAN's state, or for a foreign guest from V to Ni afresh, with a moment on it.", "search": "The learned potential PET-MAD-S 1.6 tried 24 random vacancies, each with up to three of its nearest like atoms. 23 stayed open at both ends of a hop with a barrier, and each took its easiest such hop. r²SCAN ran 12 of them for the host's own atom, and these are among those that it confirmed. So they aren't a fair sample of all its sites, and probably favour that atom over a guest. A guest starts from that atom's band. The potential also relaxed three bowed paths for it, and r²SCAN ran the lowest that went another way, if that was about as low. Other neighbours' hops, and the vacancy's way back round the guest, weren't tried.", "definitions": "The substitution energy is that of exchanging a host atom for the guest, with both elements as reservoirs. It and the binding count from any lower state to which the host relaxed once its atom was put back (host_settled_by_eV). A vacancy's formation energy is against its own element too. The binding is positive where the guest makes the vacancy cheaper to form. The barrier is the path's top over its start. The activation over the host's own atom is the guest's barrier, less that atom's on the same hop and less the binding. An element's reference is its crystal, relaxed in each functional: rhombohedral Sb; hexagonal close-packed Zr. A rate is (kT/h) exp(−barrier/kT), with that prefactor assumed, for a guest that is already at the start. It ignores the hop back, and so is no rate of diffusion. Neighbours lie within 0.45 Å of the sum of the two covalent radii. Charges and volumes are Bader's, and are null where the program warned of unstable basins at or beside the guest, and for Be, whose charges proved erratic. Moments are Hirshfeld's, and in a host that is otherwise no magnet a small one on the cell alone may be an artefact. atoms_near lists those within 3.6 Å of the guest, by their x, y and z from it in Å. band is at the one k-point, and gives each image's distance of the guest from its start in Å, and its energy in eV. Of the other bands, an unfinished one was usually stopped as too high, so its top is no saddle, and one to no well ends under 0.05 eV below its top. band's_warnings are the program's own codes. estimated_change_at_a_relaxed_volume_eV comes from the pressures and the bulk modulus, and isn't included in any value.", "lab_check": "This sort of host hasn't been checked. In metallic glasses, changes between guests in the main method's mean activation over the host's own atom missed those in measured activation energies of diffusion by 105% of their size.", "known_errors": "Sites differ, and one guest's barriers in one host scatter by a median 60% of their mean. A missed path leaves a barrier too high. Twice as many bowed paths from another seed moved 48 barriers by a mean of 0.000 eV (0.0% of their mean size). Going from the one k-point to the mesh moved 1309 barriers of voids and vacancies by a mean of 0.05 eV (5% of their mean size), and a 3×3×3 mesh then moved 16 voids' barriers by a mean of 0.02 eV (1% of their mean size). VASP's r²SCAN, on the same structures, differed from 23 barriers by a mean of 0.005 eV (0.5% of their mean size). The test of a top's order left 13 voids' barriers unchanged, 12 of them in metallic glasses. Three more, in trial cells of nitrides, gave no comparison, as the repeat found a lower start. No larger cell was tried.", "the_host": {"cells": "3 periodic cells with no surface, chosen from four or five for a low energy and no strong Bragg peak, though so small a cell can be partly ordered or demixed. Learned potentials quenched them from the melt (NEP89, under 1 GPa, at about 9 and 40 K/ps). The learned PET-MAD-S 1.6 annealed each briefly and kept whichever of 600 or more local disturbances, swaps of unlike atoms among them, lowered it, and r²SCAN relaxed it to about zero stress. Such a glass can still settle further, and a deposited film can be more porous, less pure or crystalline.", "atoms_in_a_cell": {"B": 80, "Zr": 40}, "in_r²SCAN_without_spin": {"density_g_cm3": 5.58, "one_cell's_rough_bulk_modulus_GPa": 190, "states_at_the_Fermi_level_per_eV_and_atom": 0.25, "mean_Bader_charges_e": {"B": -0.79, "Zr": 1.57}}}, "over_the_hops": {"on_Zr_sites": {"substitution_energy_eV": {"count": 4, "mean": {"r²SCAN": 4.11, "PBEsol": 3.87, "RPBE": 3.9}, "r²SCAN's_range": [3.06, 4.82], "r²SCAN's_standard_error": 0.38, "methods'_agreement_beyond_0.05_eV": {"on_each_member's_sign": {"agree": 4, "disagree": 0}, "on_each_pair's_order": {"agree": 6, "disagree": 0}}}, "binding_to_the_vacancy_eV": {"count": 3, "mean": {"r²SCAN": 0.44, "PBEsol": 0.41, "RPBE": 0.42}, "r²SCAN's_range": [0.27, 0.77], "r²SCAN's_standard_error": 0.16, "methods'_agreement_beyond_0.05_eV": {"on_each_member's_sign": {"agree": 3, "disagree": 0}, "on_each_pair's_order": {"agree": 2, "disagree": 0, "too_close_to_tell": 1}}}, "barrier_eV": {"count": 3, "mean": {"r²SCAN": 1.01, "PBEsol": 1.0, "RPBE": 0.97}, "r²SCAN's_range": [0.78, 1.43], "r²SCAN's_standard_error": 0.21, "methods'_agreement_beyond_0.05_eV": {"on_each_member's_sign": {"agree": 3, "disagree": 0}, "on_each_pair's_order": {"agree": 2, "disagree": 0, "too_close_to_tell": 1}}}, "activation_over_the_host's_own_atom_eV": {"count": 3, "mean": {"r²SCAN": -0.88, "PBEsol": -1.03, "RPBE": -0.92}, "r²SCAN's_range": [-1.5, 0.07], "r²SCAN's_standard_error": 0.48, "methods'_agreement_beyond_0.05_eV": {"on_each_member's_sign": {"agree": 2, "disagree": 0, "too_close_to_tell": 1}, "on_each_pair's_order": {"agree": 3, "disagree": 0}}}}}, "hops": [{"hop": 1, "cell": 1, "between_sites_of": "Zr", "barrier_eV": {"r²SCAN": 1.43, "PBEsol": 1.38, "RPBE": 1.35}, "end_over_start_eV": {"r²SCAN": 1.32, "PBEsol": 1.35, "RPBE": 1.24}, "substitution_energy_eV": {"r²SCAN": 3.06, "PBEsol": 2.86, "RPBE": 2.89}, "binding_to_the_vacancy_eV": {"r²SCAN": 0.27, "PBEsol": 0.21, "RPBE": 0.28}, "activation_over_the_host's_own_atom_eV": {"r²SCAN": 0.07, "PBEsol": -0.03, "RPBE": -0.04}, "barrier_of_the_host's_own_atom_eV": {"r²SCAN": 1.09, "PBEsol": 1.2, "RPBE": 1.11}, "vacancy's_formation_energy_with_no_guest_eV": {"r²SCAN": 4.15, "PBEsol": 4.43, "RPBE": 3.87}, "log10_of_the_hop's_rate_per_s": {"100 °C": {"r²SCAN": -6.5, "PBEsol": -5.8, "RPBE": -5.3, "spread": 1.2}, "400 °C": {"r²SCAN": 2.4, "PBEsol": 2.8, "RPBE": 3.0, "spread": 0.6}}, "in_r²SCAN": {"with_no_vacancy": {"distance_from_the_site_Å": 0.5, "neighbours": {"B": {"count": 3, "shortest_Å": 2.35, "mean_Å": 2.47}, "Zr": {"count": 6, "shortest_Å": 2.91, "mean_Å": 3.09}}, "charge_e": -0.03, "volume_Å³": 21.1, "moment_μB": 0.0}, "at_the_start": {"neighbours": {"B": {"count": 2, "shortest_Å": 2.31, "mean_Å": 2.34}, "Zr": {"count": 5, "shortest_Å": 3.0, "mean_Å": 3.17}}, "charge_e": 0.1, "volume_Å³": 22.5, "moment_μB": 0.0, "atoms_near": "B -1.45 1.81 0.03; B -0.74 -0.80 -2.09; B 1.42 0.86 2.10; B 0.06 -2.32 -1.63; B 2.40 0.37 -1.63; B -2.04 -1.83 -1.21; Zr 1.81 -1.72 1.67; Zr 0.46 2.85 0.85; B 2.72 -1.11 -0.84; Zr -3.07 -0.05 0.21; B -1.83 1.94 1.69; B 1.70 -2.48 -1.03; Zr -1.41 -2.62 1.34; B -2.37 1.88 -1.30; B 0.46 -3.30 -0.12; B 0.89 -0.21 3.30; B -1.37 -0.68 3.15; B -0.02 -1.63 3.11; Zr 3.32 1.06 0.46; B -1.14 3.17 -1.04"}, "at_the_top": {"neighbours": {"B": {"count": 2, "shortest_Å": 2.18, "mean_Å": 2.24}, "Zr": {"count": 4, "shortest_Å": 2.93, "mean_Å": 3.26}}, "charge_e": 0.47, "volume_Å³": 21.3, "moment_μB": 0.0, "atoms_near": "B -1.07 -1.82 -0.55; B 2.21 -0.60 -0.18; B -1.87 1.06 1.60; B -1.47 2.28 0.45; B -1.04 -1.18 -2.28; B -2.67 0.94 0.22; Zr 0.23 1.78 2.31; B 2.75 0.97 -0.29; B 2.38 0.17 -1.74; B 0.36 2.94 0.22; Zr 1.27 -2.20 -1.61; B 2.12 2.28 0.68; B -0.25 -3.23 0.04; B 2.49 -2.06 0.71; B -1.85 0.73 -2.66; B -0.79 2.26 -2.53; Zr 0.56 0.24 -3.46; B -0.73 3.34 -1.00; Zr -3.22 -0.88 -1.32"}, "moving_most_across_the_top": "the guest", "at_the_end": {"neighbours": {"B": {"count": 3, "shortest_Å": 2.22, "mean_Å": 2.36}, "Zr": {"count": 5, "shortest_Å": 2.96, "mean_Å": 3.18}}, "charge_e": 0.43, "volume_Å³": 20.5, "moment_μB": 0.0}, "jump_Å": 2.28, "neighbours_left_behind": 5, "other_atoms_that_moved_over_1_Å": [], "band": [[0.0, 0.0], [0.4, 0.13], [0.8, 0.65], [1.4, 1.21], [1.8, 1.43], [2.1, 1.36], [2.3, 1.31]], "moved_with_spin": false, "rise_in_the_cell's_pressure_from_start_to_top_GPa": 0.16, "estimated_change_at_a_relaxed_volume_eV": {"barrier": 0.0}}}, {"hop": 2, "cell": 1, "between_sites_of": "Zr", "doubts": ["At the start, the guest lies over 1 Å from its place in the hop of the host's own atom."], "barrier_eV": {"r²SCAN": 0.78, "PBEsol": 0.77, "RPBE": 0.72}, "end_over_start_eV": {"r²SCAN": 0.62, "PBEsol": 0.61, "RPBE": 0.5}, "substitution_energy_eV": {"r²SCAN": 4.11, "PBEsol": 4.04, "RPBE": 3.94}, "binding_to_the_vacancy_eV": {"r²SCAN": 0.29, "PBEsol": 0.3, "RPBE": 0.26}, "activation_over_the_host's_own_atom_eV": {"r²SCAN": -1.21, "PBEsol": -1.47, "RPBE": -1.26}, "barrier_of_the_host's_own_atom_eV": {"r²SCAN": 1.7, "PBEsol": 1.94, "RPBE": 1.72}, "vacancy's_formation_energy_with_no_guest_eV": {"r²SCAN": 3.8, "PBEsol": 4.2, "RPBE": 3.57}, "log10_of_the_hop's_rate_per_s": {"100 °C": {"r²SCAN": 2.4, "PBEsol": 2.5, "RPBE": 3.1, "spread": 0.7}, "400 °C": {"r²SCAN": 7.3, "PBEsol": 7.4, "RPBE": 7.7, "spread": 0.4}}, "in_r²SCAN": {"with_no_vacancy": {"distance_from_the_site_Å": 0.9, "neighbours": {"B": {"count": 3, "shortest_Å": 2.49, "mean_Å": 2.55}, "Zr": {"count": 6, "shortest_Å": 2.84, "mean_Å": 3.08}}, "charge_e": -0.12, "volume_Å³": 21.8, "moment_μB": 0.0}, "at_the_start": {"neighbours": {"B": {"count": 3, "shortest_Å": 2.32, "mean_Å": 2.4}, "Zr": {"count": 4, "shortest_Å": 2.87, "mean_Å": 3.03}}, "charge_e": 0.1, "volume_Å³": 22.8, "moment_μB": 0.0, "atoms_near": "B -0.29 -1.26 1.93; B 1.64 -1.72 -0.41; B -0.72 -2.31 0.51; B 0.61 2.22 1.40; B 1.02 -1.74 -1.95; Zr 0.82 2.59 -0.93; Zr -0.14 0.16 -2.93; B -0.75 0.00 2.96; Zr 2.70 0.11 -1.49; B 0.03 1.60 2.75; B 0.32 -3.06 -0.85; Zr -2.11 -1.99 -1.41; B -2.58 0.47 -1.90; B -1.63 2.04 -2.07; B -2.46 0.66 2.42; B -3.51 -0.06 -0.39; B 3.19 -1.61 0.22; B 2.19 2.62 1.09"}, "at_the_top": {"neighbours": {"B": {"count": 3, "shortest_Å": 2.25, "mean_Å": 2.36}, "Zr": {"count": 3, "shortest_Å": 2.84, "mean_Å": 3.04}}, "charge_e": 0.31, "volume_Å³": 23.3, "moment_μB": 0.0, "atoms_near": "B -1.46 -1.29 1.12; B 0.61 -1.90 -1.27; B -0.49 2.29 0.73; B -1.07 1.52 2.02; B 2.14 -1.71 -0.58; Zr 1.65 0.06 -2.31; B -1.86 -0.06 2.24; B 1.10 2.73 0.39; B -1.84 -2.32 -0.25; Zr -0.28 2.49 -1.63; B 2.22 2.13 -0.77; B 0.64 2.34 2.10; Zr 0.47 -3.19 0.65; B 0.00 -1.83 -2.75; B 2.65 -1.63 1.18; B -0.78 -3.07 -1.62"}, "moving_most_across_the_top": "the guest", "at_the_end": {"neighbours": {"B": {"count": 5, "shortest_Å": 2.51, "mean_Å": 2.6}, "Zr": {"count": 5, "shortest_Å": 2.96, "mean_Å": 3.28}}, "charge_e": 0.31, "volume_Å³": 22.5, "moment_μB": 0.0}, "jump_Å": 2.31, "neighbours_left_behind": 3, "other_atoms_that_moved_over_1_Å": [], "band": [[0.0, 0.0], [0.4, 0.16], [0.9, 0.57], [1.3, 0.79], [1.8, 0.6], [2.1, 0.49], [2.2, 0.46], [2.3, 0.4]], "moved_with_spin": false, "rise_in_the_cell's_pressure_from_start_to_top_GPa": 0.31, "estimated_change_at_a_relaxed_volume_eV": {"barrier": -0.01}}}, {"hop": 3, "cell": 2, "between_sites_of": "Zr", "barrier_eV": {"r²SCAN": 0.81, "PBEsol": 0.84, "RPBE": 0.83}, "end_over_start_eV": {"r²SCAN": 0.11, "PBEsol": -0.01, "RPBE": 0.03}, "substitution_energy_eV": {"r²SCAN": 4.46, "PBEsol": 4.23, "RPBE": 4.26}, "binding_to_the_vacancy_eV": {"r²SCAN": 0.77, "PBEsol": 0.72, "RPBE": 0.72}, "activation_over_the_host's_own_atom_eV": {"r²SCAN": -1.5, "PBEsol": -1.58, "RPBE": -1.46}, "barrier_of_the_host's_own_atom_eV": {"r²SCAN": 1.54, "PBEsol": 1.71, "RPBE": 1.58}, "vacancy's_formation_energy_with_no_guest_eV": {"r²SCAN": 5.12, "PBEsol": 5.4, "RPBE": 4.78}, "log10_of_the_hop's_rate_per_s": {"100 °C": {"r²SCAN": 2.0, "PBEsol": 1.5, "RPBE": 1.6, "spread": 0.5}, "400 °C": {"r²SCAN": 7.1, "PBEsol": 6.8, "RPBE": 6.9, "spread": 0.3}}, "in_r²SCAN": {"with_no_vacancy": {"distance_from_the_site_Å": 0.4, "neighbours": {"B": {"count": 6, "shortest_Å": 2.3, "mean_Å": 2.52}, "Zr": {"count": 5, "shortest_Å": 2.86, "mean_Å": 3.01}}, "charge_e": 0.26, "volume_Å³": 19.0, "moment_μB": 0.0}, "at_the_start": {"neighbours": {"B": {"count": 5, "shortest_Å": 2.28, "mean_Å": 2.42}, "Zr": {"count": 4, "shortest_Å": 2.92, "mean_Å": 3.01}}, "charge_e": 0.34, "volume_Å³": 20.1, "moment_μB": 0.0, "atoms_near": "B 1.80 -0.11 -1.39; B -0.36 -2.25 -0.20; B 0.98 0.58 2.17; B -1.28 -1.75 1.24; B 1.11 1.48 -1.81; B -2.53 -0.60 0.72; Zr -0.27 -1.32 -2.59; B 0.12 2.07 2.07; Zr -2.56 1.15 -1.04; Zr 2.61 1.51 0.54; Zr -1.39 0.21 2.73; B -0.20 2.63 -1.64; B -1.37 2.53 1.42; B -1.01 3.06 -0.19; B 3.43 -0.48 -0.78"}, "at_the_top": {"neighbours": {"B": {"count": 4, "shortest_Å": 2.11, "mean_Å": 2.26}, "Zr": {"count": 3, "shortest_Å": 2.9, "mean_Å": 3.11}}, "charge_e": 0.51, "volume_Å³": 21.1, "moment_μB": 0.0, "atoms_near": "B -1.16 -1.67 -0.57; B 1.04 0.49 -1.84; B 0.27 1.19 1.86; B -2.08 -1.11 0.88; Zr 1.93 2.16 0.22; B 2.72 0.15 -1.17; B 0.23 2.01 -2.18; B 0.20 -2.86 -1.02; B 1.97 0.75 2.34; B -0.62 2.63 1.63; Zr -1.00 -0.64 -2.94; B -3.24 0.05 0.33; Zr -2.11 0.82 2.34; B -1.72 -1.63 2.50"}, "moving_most_across_the_top": "the guest", "at_the_end": {"neighbours": {"B": {"count": 5, "shortest_Å": 2.3, "mean_Å": 2.47}, "Zr": {"count": 5, "shortest_Å": 3.08, "mean_Å": 3.47}}, "charge_e": 0.75, "volume_Å³": 19.6, "moment_μB": 0.0}, "jump_Å": 2.05, "neighbours_left_behind": 4, "other_atoms_that_moved_over_1_Å": [], "band": [[0.0, 0.0], [0.3, 0.18], [0.7, 0.65], [1.0, 0.87], [1.4, 0.72], [1.8, 0.32], [2.0, 0.19]], "moved_with_spin": false, "rise_in_the_cell's_pressure_from_start_to_top_GPa": 0.03, "estimated_change_at_a_relaxed_volume_eV": {"barrier": 0.0}}}, {"hop": 4, "cell": 3, "between_sites_of": "Zr", "no_barrier": "From both sites the guest relaxed to within 1 Å of one place, so it makes no hop between them.", "no_binding": "The guest's places with and without the vacancy are 2.1 Å apart, so the difference between two sites would count as binding.", "doubts": ["At the start, the guest lies over 1 Å from its place in the hop of the host's own atom."], "substitution_energy_eV": {"r²SCAN": 4.82, "PBEsol": 4.36, "RPBE": 4.49}, "barrier_of_the_host's_own_atom_eV": {"r²SCAN": 0.85, "PBEsol": 0.74, "RPBE": 0.92}, "vacancy's_formation_energy_with_no_guest_eV": {"r²SCAN": 3.72, "PBEsol": 4.1, "RPBE": 3.45}, "in_r²SCAN": {"with_no_vacancy": {"distance_from_the_site_Å": 0.2, "neighbours": {"B": {"count": 6, "shortest_Å": 2.43, "mean_Å": 2.47}, "Zr": {"count": 7, "shortest_Å": 3.05, "mean_Å": 3.24}}, "charge_e": 0.29, "volume_Å³": 20.0, "moment_μB": 0.0}, "at_the_start": {"neighbours": {"B": {"count": 4, "shortest_Å": 2.43, "mean_Å": 2.5}, "Zr": {"count": 3, "shortest_Å": 3.08, "mean_Å": 3.17}}, "charge_e": 0.4, "volume_Å³": 23.6, "moment_μB": 0.0, "atoms_near": "B -0.32 -1.94 1.42; B -1.89 -1.25 0.90; B -2.11 0.46 1.32; B -1.65 1.99 0.20; B 2.34 -1.49 -1.00; B 1.21 -1.57 -2.22; B -1.36 2.01 -1.81; Zr -2.88 0.06 -1.07; Zr -0.46 0.04 -3.08; B 0.65 2.11 -2.21; B 1.94 2.39 -0.89; Zr 2.28 -1.88 1.49; B 3.31 -0.36 -0.11; B 0.24 -1.81 2.97"}}}], "run_times": ["r²SCAN relaxations and elastic bands in our DFT code, for a hop into a vacancy, 4 runs (119 atoms): 21 to 36 s each on one H200.", "searches for lower electronic states, and single points in r²SCAN, PBEsol and RPBE, in our DFT code, 5 runs (119 to 120 atoms): 20 to 60 s each on one H200.", "a search for paths on the learned potential PET-MAD-S 1.6, 4 runs (119 atoms): 89 to 449 s each on 4 vCPUs (AMD EPYC, Intel Xeon).", "r²SCAN relaxations and elastic bands in our DFT code, for a hop into a vacancy, 4 runs (119 atoms): 14 to 28 s each on one H100.", "searches for lower electronic states, and single points in r²SCAN, PBEsol and RPBE, in our DFT code, 10 runs (119 to 120 atoms): 22 to 74 s each on one H100.", "r²SCAN relaxations in our DFT code, of a guest on the host's site, 4 runs (120 atoms): 87 to 126 s each on 8 vCPUs (AMD EPYC 9755).", "r²SCAN relaxation of an element's crystal in our DFT code, 2 runs (2 atoms): 12 to 18 s each on 8 vCPUs (AMD EPYC).", "PBEsol relaxation of an element's crystal in our DFT code, 2 runs (2 atoms): 8 to 12 s each on 8 vCPUs (AMD EPYC).", "RPBE relaxation of an element's crystal in our DFT code, 2 runs (2 atoms): 9 to 16 s each on 8 vCPUs (AMD EPYC)."]}